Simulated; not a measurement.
{"formula": "Zr2CrAl3", "space_group": "P6_3/mmc", "property": "magnetocrystalline anisotropy and orbital moments", "method": {"name": "r²SCAN with spin–orbit coupling, in the projected form, by second variation, summed by tetrahedra", "program": "dft", "known_error": "On 20 ferromagnetic metals in our tests, given their measured structures and orders, it had the measured easy direction for 16 and the anisotropy constant within a factor of two for 10, but another order can reverse its sign. r²SCAN has no unique form for spins that can tilt. On 60 random magnets with small cells, in the DFT code but with smearing, older PAW data and coarser k-meshes, the spin–orbit part in its multicollinear form, which we trust less, differed from the projected form's by a median of 21%, and had the other sign for 6. In the projected form, second variation came within 10% of self-consistent runs for 56 of the 58 of those that had both."}, "notes": ["The anisotropy field is 2K/M, the magnetic hardness is √(K/μ₀M²), and the bound on the energy product is for a coercivity as large as that field.", "The anisotropy is for 0 K, and includes the dipolar energy. We haven't tested the orbital moments against measurements.", "The remaining notes are on the crystal's structure and ground state.", "r²SCAN puts the magnetic metals Cr, Fe and Co too low in energy beside many of their compounds, so one that has been made can seem unstable, most of all where that element is among its competing phases.", "r²SCAN can give a metal moments that are too large, or that the real one lacks, and can choose the wrong order."], "values": {"anisotropy_constant_MJ_per_m3": 0.47, "anisotropy_energy_meV_per_magnetic_atom": 0.31, "easy_axis": "c", "direction_is_clear_of_the_k_point_error": true, "anisotropy_field_T": 4.5, "magnetic_hardness_parameter": 2.94, "bound_on_the_energy_product_kJ_per_m3": 14, "spin_magnetisation_T": 0.26, "orbital_moments_μB": {"spins along c": {"Zr": -0.015, "Cr": -0.027}, "spins along a": {"Zr": -0.015, "Cr": -0.018}}}, "structure": {"cell": {"a": 5.343, "c": 8.597}, "sites": [["Zr", "4f", "1/3", "2/3", 0.0566], ["Cr", "2a", 0, 0, 0], ["Al", "6h", 0.8305, 0.661, 0.25]], "relaxed_in": "r²SCAN", "starting_structure": "a calculated one from the Alexandria database"}, "ground_state": {"method": "r²SCAN", "program": "dft", "energy_above_hull_meV_per_atom": 9, "magnetic_order": "ferromagnetic"}, "notes_on_the_results": {"notes": ["Spin–orbit coupling is added to the collinear state by second variation. In r²SCAN the spin moments within atomic spheres are Zr −0.38, Cr 3.16 μB. The magnetic atoms are taken to be those of Cr.", "The easy axis is c. Spins at right angles to it, along a, cost 0.311 meV per magnetic atom more, so K = 0.47 MJ/m³, to within about 0.01 from the k-points and how they are summed.", "In meV per magnetic atom, the energy along a less that along c is made of +0.274 from spin–orbit coupling in second variation with smearing, +0.001 from removing the smearing and +0.036 from the dipolar fields between the atoms (without a sample's shape). Half the change in each element's spin–orbit energy is Zr +0.237, Cr +0.023, Al +0.016. That splits what two elements cause together equally between them, and would add up to the first part if second order were exact.", "Orbital moments are means over a site's atoms, projected on orthogonalised (Löwdin) atomic orbitals, in second variation, and positive where parallel to the atom's spin.", "The dipolar part is summed over the spin density of the run without spin–orbit coupling. It leaves out each atom's field on itself, taking an atom to be all the points that lie nearest to it. With touching spheres as the atoms, it would be +0.033 meV per magnetic atom, in place of +0.036.", "In its projected form, r²SCAN sees the spin density only along the direction that is being tested, so a tilt of the spins away from that direction has no exchange field.", "The finest k-mesh has 1,960 points. The directions' energies are summed on it by tetrahedra, which have no smearing but converge more slowly with the k-mesh. The density, the spin and orbital moments and the elements' shares have a Gaussian smearing of 0.1 eV. The PAW data and the cutoff, of 528 eV, are the defaults of the DFT code."]}, "run_times": {"this_property": ["r²SCAN single point (12 atoms, 245 k-points, spin-polarised): 40 s on 4 vCPUs (Intel Xeon).", "NumPy and SciPy, dipolar sum over the spin density: 16 s on 4 vCPUs (Intel Xeon).", "r²SCAN single point with force-theorem magnetic anisotropy, continued from the converged state (12 atoms, 245 k-points, 1,960-point k-mesh for the non-self-consistent bands, spin-polarised): 5.7 min on 4 vCPUs (Intel Xeon).", "Together these used 26 vCPU-minutes."]}}